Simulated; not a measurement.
{"formula": "BaAl2", "space_group": "C2/m", "property": "optical response and colour of a metal", "method": {"name": "r²SCAN", "program": "dft", "known_error": "In our tests on 21 metals, its reflectance near 633 nm missed the measured one by 4 percentage points in the median, but by 19 to 28 in copper, TiN and AuAl₂, and in an earlier test by 38 in VN."}, "notes": ["The spectrum is that of independent particles, without local fields or spin–orbit coupling. The free electrons' damping isn't calculated, but taken as 0.1 eV. The transitions between bands are smeared by 0.1 eV, and their lifetimes, which would smooth peaks and dips, are left out.", "A reflectance is a flat surface's at normal incidence, and the colour is that of its mirror reflection in daylight. They and ε are means over polarisations. The film is free-standing and has that mean ε, and the sunlight is AM1.5G. The sphere is far smaller than the wavelength, and a value for a range is a mean over photon energy.", "The lowest plasmon is taken as the first energy at which ε₁ rises through zero with an ε₂ under 2, or under 5 if that zero is sharp. The strongest peak of energy loss can lie far higher. Over 8 eV ε₁ often grazes zero, so the plasmon can be many eV wide, and another zero could have counted. Its energy hasn't been tested against measurement."], "values": {"unscreened_plasma_energy_of_free_electrons_eV": 3.17, "least_unscreened_plasma_energy_over_polarisations_eV": 2.37, "polarisation_of_plasmon_and_onset": "in the direction in which the crystal conducts best", "lowest_plasmon_eV": 10.61, "interband_onset_eV": null, "reflectance_percent": {"450 nm": 53, "550 nm": 49, "633 nm": 46, "650 nm": 46}, "permittivity_at_633_nm": {"ε1": 6.0, "ε2": 16}, "interband_ε2": {"0.5 eV": 25, "0.75 eV": 19, "1 eV": 16, "1.25 eV": 18, "1.5 eV": 19, "2 eV": 16, "3 eV": 15, "5 eV": 4.2}, "colour_CIELAB": {"L*": 75, "a*": -2, "b*": -4, "C*": 5}, "sunlight_absorbed_by_an_opaque_piece_percent": 50, "daylight_through_a_10_nm_film_percent": 25, "width_of_hyperbolic_range_eV": 0.0, "absorption_of_a_small_sphere_in_water_um2_per_um3": {"400 to 700 nm": 13, "700 to 1350 nm": 5.6}, "mean_interband_ε2_from_800_to_2500_nm": 19}, "structure": {"cell": {"a": 12.157, "b": 4.435, "c": 8.072, "beta": 126.55}, "sites": [["Ba", "4i", 0.0659, 0, 0.3439], ["Al", "4i", 0.2805, 0, 0.1598], ["Al", "4i", 0.3669, 0, 0.9235]], "relaxed_in": "r²SCAN", "starting_structure": "a calculated one from the Alexandria database"}, "ground_state": {"method": "r²SCAN", "program": "dft", "energy_above_hull_meV_per_atom": 8, "magnetic_order": "none"}, "notes_on_the_results": {"notes": ["The free electrons' plasma energy is 3.17 eV (3.9 along b, 3.0 at 10° from a and 2.4 at 26° from c). The plasmon is given for light polarised in the direction in which the crystal conducts best. That polarisation's ε₁ first rises through zero at 1.13 eV, but with an ε₂ of 20 that is too damped to count as a plasmon. The lowest zero that is sharp, or has little loss, is the plasmon at 10.61 eV.", "Up to 8 eV, the mean ε₂ of the transitions between bands has a local peak of 19 at 2.4 eV. For light polarised in the direction in which the crystal conducts best, the ε₂ of the transitions between bands is already over 1 at 0.3 eV, the lowest energy that is looked at, so no onset is given. A clear window, in which it stays under 1 just above the plasmon, is looked for only where the plasmon lies under 5 eV.", "At 633 nm, by axis, ε is 1.7 + 20i along b, 4.6 + 16i at 4° from a and 12 + 12i nearly perpendicular to the ab plane. Depending on the polarisation, the reflectance runs from 39 to 52%, a contrast of 13 points.", "The absorption of a small sphere of it in water has no strong, clear peak between 0.5 and 5 eV, but rises to 123 μm² per μm³ by 5 eV. The sphere's plasmon needs ε₁ near −3.5 and a small ε₂.", "From 2.30 eV to 3.59 eV, ε₁ is negative for one polarisation and positive for another, and that is the widest of several such stretches. But to count as hyperbolic it has to be larger in size than ε₂ in both, and no such range is 0.05 eV wide. Within that stretch it comes nearest at 2.74 eV, where ε is −4.5 + 17i along b and 4.5 + 17i perpendicular to the ab plane."]}, "run_times": {"this_property": ["r²SCAN single point with independent-particle optics (6 atoms, 360 k-points, 75 bands, k·p interpolation between the k-points): 68 s on 4 vCPUs (Intel Xeon)."]}}